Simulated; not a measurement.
{"formula": "ScMg3Cu8", "space_group": "P3m1", "property": "plasma frequency and Fermi velocity", "method": {"name": "r²SCAN", "program": "The DFT code and BoltzTraP2 26.3.1", "known_error": "In our tests on 28 metals, its plasma frequencies missed the measured ones by 13% in the median and were mostly too high, most of all in the magnets Fe and FeSn, at 1.7 and 2.6 times the measured."}, "notes": ["BoltzTraP2 interpolated the bands from 2555 irreducible k-points. The sums over the Fermi surface are at 300 K, without spin–orbit coupling. The plasma frequency is Drude's, unscreened. All electrons are taken to have one mean free path λ, which isn't calculated. Correlations that make electrons heavier are left out."], "structure": {"cell": {"a": 4.942, "c": 8.035}, "sites": [["Sc", "1a", 0, 0, 0], ["Mg", "1a", 0, 0, 0.3818], ["Mg", "1b", "1/3", "2/3", 0.4959], ["Mg", "1b", "1/3", "2/3", 0.8659], ["Cu", "1c", "2/3", "1/3", 0.4329], ["Cu", "1c", "2/3", "1/3", 0.9362], ["Cu", "3d", 0.4972, 0.5028, 0.1858], ["Cu", "3d", 0.8347, 0.1653, 0.6864]], "relaxed_in": "r²SCAN", "starting_structure": "a calculated one from the Alexandria database"}, "values": {"plasma_frequency_eV": 4.71, "rms_fermi_velocity_1e5_m_per_s": 4.83, "resistivity_times_mean_free_path_1e-16_ohm_m2": 12.3, "lowest_plasma_frequency_eV": 3.66, "highest_plasma_frequency_eV": 5.16, "resistivity_times_mean_free_path_along_best_axis_1e-16_ohm_m2": 10.3, "resistivity_times_mean_free_path_along_worst_axis_1e-16_ohm_m2": 19.9}, "ground_state": {"method": "r²SCAN", "program": "dft", "energy_above_hull_meV_per_atom": 7, "magnetic_order": "none"}, "notes_on_the_results": {"notes": ["The plasma frequency is 5.16 eV in the ab plane and 3.66 along c, with a root mean square of 4.71. On their own k-mesh, these sums have 0.52 states per eV and atom at the Fermi level.", "The resistivity times λ is 10.3 × 10⁻¹⁶ Ω m² in the ab plane and 19.9 along c, with a harmonic mean of 12.3."]}, "run_times": {"this_property": ["r²SCAN single point with band energies (12 atoms, 320 k-points, bands at 54 k-points): 39 s on 4 vCPUs (Intel Xeon).", "r²SCAN single point with band energies, 12 runs (12 atoms, 320 k-points): from 22 s (bands at 147 k-points) to 98 s (bands at 638 k-points) on 16 vCPUs (Intel Xeon), summing to 13 min.", "BoltzTraP2, band interpolation and Boltzmann transport, 5 runs (12 atoms, 7 bands): from 5 s (54 irreducible k-points) to 42 s (2,555 irreducible k-points) on 4 vCPUs (AMD EPYC), summing to 71 s.", "Together these used 3.6 vCPU-hours."]}}